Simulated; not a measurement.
{"formula": "LiAlSi2O6", "space_group": "C2/c", "property": "lattice thermal conductivity", "of": {"temperature_K": 300}, "method": {"name": "the phonons' Boltzmann equation with three-phonon, four-phonon and isotope scattering, and wave-like tunnelling between branches, on forces from r²SCAN", "program": "The DFT code, and phono3py 4.13, with our own scripts for the force constants, the four-phonon rates and the isotopes' scattering", "known_error": "In our test of r²SCAN near 300 K on 44 crystals that are bonded in three dimensions, it lay typically 13% above single crystals' measured values and 50% above polycrystals', and one in ten was off by a factor of 2. Our first tests had four-phonon rates from the quartic constants alone. With this record's method, on r²SCAN's or r²SCAN+rVV10's forces from the DFT code, 68 crystals' conductivities near 300 K lay a median of 12% above their measured values, and missed them by a factor of 1.3 on average. Most of those have no molecular ion."}, "notes": ["The conductivity is a mean over directions, for the perfect lattice as it is at 0 K, whether or not that survives to this temperature.", "The force constants were fitted to the forces in 70 randomly displaced supercells, with Born charges found by perturbation theory with r²SCAN.", "The strongest bonds set the cubic forces' share, which says little of a loosely held atom.", "The carriers' medians are weighted by the heat that each mode carries, and that of the free path needn't be the product of the other two. These medians follow whichever modes still carry the heat, so more scattering can raise them.", "Branches are counted from the lowest at each wavevector.", "The phonons' mesh has 350 wavevectors, and a listed mode's share of the heat is that of all its equivalent wavevectors together. The modes nearest Γ also stand for the longer waves that the mesh misses, so their shares, and those of the lowest frequencies, depend on the mesh. The four-phonon rates are sampled at random, so the lifetime and share of a mode that is scattered mostly that way can be far off.", "Tunnelling between branches is in the conductivity, and is left out of the shares of the heat and of the medians.", "An element's sites are numbered in the order in which the structure lists them.", "Wavevectors q are in the reciprocal axes of the conventional cell.", "The remaining notes are on the crystal's structure and ground state.", "The gap in r²SCAN is typically 20 to 30% too narrow, by our tests."], "structure": {"cell": {"a": 9.495, "b": 8.388, "c": 5.221, "beta": 110.42}, "sites": [["Li", "4e", 0, 0.2284, 0.25], ["Al", "4e", 0, 0.5929, 0.25], ["Si", "8f", 0.2061, 0.0937, 0.7416], ["O", "8f", 0.1095, 0.4171, 0.1416], ["O", "8f", 0.1348, 0.2673, 0.6997], ["O", "8f", 0.1441, 0.0158, 0.4367]], "relaxed_in": "r²SCAN", "starting_structure": "a measured one from the Crystallography Open Database"}, "values": {"conductivity_W_per_m_K": 4.9, "conductivity_by_axis_W_per_m_K": {"a": 3.9, "b": 4.1, "c": 6.8}, "principal_conductivities_W_per_m_K": [3.8, 4.1, 6.9], "isotopically_pure_conductivity_W_per_m_K": 5.0, "conductivity_in_100_nm_grains_W_per_m_K": 4.0, "conductivity_by_axis_within_one_100_nm_grain_W_per_m_K": {"a": 3.1, "b": 3.4, "c": 5.6}, "frequency_below_which_heat_is_carried_in_100_nm_grains_cm-1": {"50%": 124, "90%": 480}, "percent_of_heat_by_the_lowest_three_branches_in_100_nm_grains": 55, "lattice_thermal_diffusivity_mm2_per_s": 1.8, "isochoric_heat_capacity_MJ_per_m3_K": 2.7, "heat_carriers": {"median_free_path_nm": 14, "median_speed_km_per_s": 4.6, "median_lifetime_ps": 2.6, "percent_of_heat_capacity_that_carries_half_the_heat": 0.68}, "frequency_below_which_heat_is_carried_cm-1": {"50%": 99, "90%": 421}, "percent_of_heat_by_frequency_cm-1": {"0 to 100": 50, "100 to 200": 22, "200 to 300": 9, "300 to 400": 7, "400 to 500": 4, "500 to 600": 3, "over 600": 4}, "percent_of_heat_by_branch": {"1": 20, "2": 31, "3": 15, "4": 2, "5": 2, "6": 2, "7 to 60": 29}, "modes_that_carry_the_most_heat": [{"branch": 2, "at": "q = (0, 0, 1/7)", "equivalent_wavevectors": 2, "frequency_cm-1": 56, "speed_km_per_s": 5.6, "lifetime_ps": 27, "percent_of_heat": 5.0}, {"branch": 1, "at": "q = (0, 0, 1/7)", "equivalent_wavevectors": 2, "frequency_cm-1": 55, "speed_km_per_s": 6.0, "lifetime_ps": 22, "percent_of_heat": 4.9}, {"branch": 2, "at": "q = (0, 1/5, 0)", "equivalent_wavevectors": 2, "frequency_cm-1": 44, "speed_km_per_s": 5.3, "lifetime_ps": 30, "percent_of_heat": 4.4}, {"branch": 3, "at": "q = (1/5, 0, 0)", "equivalent_wavevectors": 2, "frequency_cm-1": 70, "speed_km_per_s": 9.1, "lifetime_ps": 9.5, "percent_of_heat": 3.7}, {"branch": 2, "at": "q = (0, 1/5, 1/7)", "equivalent_wavevectors": 4, "frequency_cm-1": 68, "speed_km_per_s": 5.3, "lifetime_ps": 8.1, "percent_of_heat": 2.2}, {"branch": 1, "at": "q = (1/5, 0, −1/7)", "equivalent_wavevectors": 2, "frequency_cm-1": 48, "speed_km_per_s": 5.4, "lifetime_ps": 11, "percent_of_heat": 1.9}, {"branch": 2, "at": "q = (1/5, 1/5, 1/7)", "equivalent_wavevectors": 4, "frequency_cm-1": 90, "speed_km_per_s": 5.4, "lifetime_ps": 8.1, "percent_of_heat": 1.8}, {"branch": 1, "at": "q = (1/5, 1/5, 0)", "equivalent_wavevectors": 4, "frequency_cm-1": 50, "speed_km_per_s": 4.5, "lifetime_ps": 9.9, "percent_of_heat": 1.8}], "heat_capacity_weighted_anharmonic_linewidth_percent_of_frequency": 3.8, "that_linewidth_without_four_phonon_scattering_percent": 2.2, "cubic_forces_at_classical_thermal_displacements_percent_of_harmonic": 12, "four_phonon_percent_of_heat_carrying_phonons_scattering": 18, "tunnelling_percent_of_conductivity": 18}, "measured": ["Measured: thermal conductivity 5.65 W/(m K) (spodumene, 298 K, natural)."], "ground_state": {"method": "r²SCAN", "program": "dft", "energy_above_hull_meV_per_atom": 7, "magnetic_order": "none"}, "notes_on_the_results": {"notes": ["The isotopes' scattering is by Tamura's formula, with each atom's density of modes from our own sum over 16,666 wavevectors, in place of phono3py's widths.", "The four-phonon rates are our own sum of the golden rule. Beside the quartic constants, their amplitude has the cubic ones in second order, which cancel much of the quartic term where stiff bonds swing. Here four-phonon scattering still gives much of the mean linewidth. Small errors in the fitted constants can spoil that cancellation, so the linewidth may be too high, and the conductivity too low.", "Resonances, which the three-phonon rates already count, are subtracted from the four-phonon ones, and a rate that then falls below zero is set to zero.", "The direction of the lowest principal value lies 7° from a.", "The value along b is rough, since in the relaxation-time approximation it changes by 20% between a coarser mesh of phonons and this one.", "The conductivity would be 26% higher without four-phonon scattering, and unchanged in the relaxation-time approximation.", "Our own correction for the longest sound waves, which phono3py's mesh samples poorly, gives 14% of the conductivity.", "The grains' walls are taken to scatter every phonon. The conductivity in grains includes 0.90 W/(m K) of tunnelling, which was calculated again with the walls' scattering added to the modes' widths. The values by axis within one grain include tunnelling.", "Tunnelling isn't calculated again for the mean values without four-phonon scattering and with one isotope of each element, but is held at 0.90 W/(m K).", "By the fitted force constants, the lowest optical mode at Γ is 125 cm⁻¹, with 91% of its kinetic energy on O (68% on O3 and 21% on O2); and the lowest mode of the waves that double the cell, at the zone-boundary point q = (1, 0, 0), is 65 cm⁻¹, with 86% of its kinetic energy on O (63% on O3 and 17% on O2). A mode can be low because its atoms are heavy, so these shares needn't show which atom is held most loosely.", "A separate calculation of its harmonic spectrum, by frozen waves, found no imaginary mode at its own wavevectors."]}, "run_times": {"this_property": ["Drawing of randomly displaced supercells: 2 s on 4 vCPUs (Intel Xeon).", "r²SCAN single point, 63 runs: from 9 s (60 atoms, 6 k-points) to 2.8 min (80 atoms, 2×2×2 k-mesh) on 4 vCPUs, summing to 33 min.", "r²SCAN single point, 11 runs: from 4 s to 55 s (both of those: 100 atoms, 4 k-points) on 16 vCPUs, summing to 2.6 min.", "r²SCAN DFPT permittivity and Born charges with their ground state (20 atoms, 48 k-points, further k-points of its own for the field's response): 3 s on one H100 GPU.", "phono3py and our own script, phonon Boltzmann transport with three-phonon scattering and randomly sampled four-phonon processes, after a fit of force constants to given forces (20 atoms, 350 three-phonon q-points): 11 min on 16 vCPUs (AMD EPYC).", "Together these used 5.8 vCPU-hours and 3 s of an H100."]}}